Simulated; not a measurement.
{"subject": "A step of wet etching: the Si–Si bond of SiH(OH)–Si on an edge of a ten-atom cage cut from silicon and capped with H, as on a (100) face, attacked in water by water, helped by H₃PO₄, with 3 further water molecules", "context": "The cluster is a free molecule that stands for one site of silicon, with no lattice to hold it. The etchant is met in hot phosphoric acid. Clusters and etchants are crossed systematically, so this needn't be a workable etch, and one step's rate isn't a film's etch rate.", "cluster_smiles": "O[SiH:1]1[SiH]2[SiH2][SiH]3[SiH2][SiH]([SiH2]2)[SiH2][SiH:2]1[SiH2]3", "etchant_smiles": "[OH2:3].OP(O)(O)=O", "numbered_atoms": "1 is the centre, 2 leaves it, and 3 or an atom like it attacks. Protons on N, O, S and halogens are free to move, so the names are of the starting forms.", "total_charge": 0, "method": {"search": "A learned potential (OrbMol-v2), with a correction for the solvent that we fitted to DFT, searched at random for the complexes, intermediates and saddles, with protons passing directly or by way of the other molecules. It kept only paths on which the named etchant breaks the named bond, though a water may bind the centre too, and which leave the cluster's other bonds whole. So an attack by another of the molecules, on another bond or on a capping group may be faster. Most of that search ran on a quicker network that we taught to copy the potential, which then refined the lowest. All structures are closed shells, so no path by way of radicals, or of the solid's own electrons and holes, was searched.", "structures_and_vibrations": "B3LYP-D4 in PySCF, in a C-PCM continuum of water with SMD's radii (but at least 2 Å for metals), then converged the lowest candidates, followed each saddle downhill to both its ends by relaxations in short steps, and gave the vibrations, by differences of its forces. Its basis is def2-SVP on H to F, and def2-TZVP on heavier atoms without the main groups' f functions, with diffuse functions on N, chalcogens and halogens. Every structure, vibration and energy here is from DFT or beyond. ", "energies": "Final energies are single points by PySCF, in the def2-TZVPD basis with density fitting, in SMD's continuum of water at 25 °C, with SMD18's radii for Br and I and at least 2 Å for each metal. Elements past Kr have def2's scalar-relativistic core potentials, and there is no other relativity, no spin–orbit coupling and no counterpoise correction. The second continuum is C-PCM, with 1.2 times the van der Waals radii (1.32 Å for H, and at least 2.4 Å for metals) and no surface tensions. The values in a vacuum are on the same structures. There most ions with two or more negative charges don't bind their last electrons, which only the basis holds in. CCSD(T) is a composite estimate of its basis limit in a vacuum, with ωB97M-V's solvation energy added: Hartree–Fock in quadruple zeta, MP2's correlation extrapolated from triple and quadruple zeta (both by PySCF), and Psi4's DLPNO-CCSD(T) less its local MP2 in triple zeta, with its normal cut-offs, but for a tight one on pairs and looser ones on triples. The bases are jun-cc-pV(n+d)Z for H, B to F and Al to Cl, cc-pwCVnZ for the d block, and aug-cc-pwCVnZ less its highest diffuse shell for the heavier p block, with core potentials from Cu on. The d block's outer cores and the heavier p block's d shells are correlated, and other cores are frozen. On 14 small reactions of ours, the local approximation was 0.014 eV (0.6% of their mean size) from canonical CCSD(T) on average, and at most 0.04 eV (3%), and bound every complex a little too weakly.", "charges_and_bond_orders": "Charges, Wiberg's bond orders (both in intrinsic atomic orbitals) and frontier levels are ωB97M-V's in SMD. Atoms are numbered by their lines in that point's own structure, and angles are in degrees.", "free_energies": "A free energy adds to each method's energy the zero-point and thermal terms of a rigid rotor and harmonic oscillator, with Grimme's free-rotor entropy for soft modes, at 1 mol/L. Each state is the lowest arrangement that was found for it, with no symmetry number or entropy of conformers, so values are for one bond. Changes of conformer and of hydrogen bonds, the moves of protons away from an intermediate's centre or within the reactants' and products' complexes, and a metal's uptake of water are all taken to be fast.", "barriers_and_rates": "The barrier is the largest rise in free energy along the path, from the separate reactants, their complex, or any intermediate that is reached before that rise's top. B3LYP-D4, with estimated thermal terms, judges which minima off the path are so reached. But where such a minimum seemed deep enough to raise the barrier, and its way in lay within about 30 kJ/mol of that top, ωB97M-V at 25 °C settles it for all methods. Every method's barrier is along the path that is lowest by ωB97M-V, which needn't be its own lowest. Rates are Eyring's, with no tunnelling or recrossing. The continuum is that of pure water at 25 °C at every temperature, which is a rough stand-in for a hot or concentrated bath, and its own entropy is counted in the energy. Bringing molecules together costs a gas's entropy here, so a barrier from the separate reactants probably grows too fast with temperature, by roughly 15 kJ/mol in 100 K, and these rates give no reliable activation energy."}, "known_errors": "These calculations missed their check against measurements, in every method. On 31 measured rates of molecules in water, ωB97M-V's barriers are 13 kJ/mol (17%) off on average, which is over a hundredfold in rate. It orders 49 of 53 clearly different pairs of molecules' rates rightly, but its differences are about as far off as the measured ones are large. Against 19 etch rates of Si, Ge and their compounds, each taken as one site's barrier, it's 27 kJ/mol (30%) off, and orders only 16 of 21 clear pairs rightly, so it doesn't predict selectivities. Its 22 activation energies are 30 kJ/mol (51%) too low on average. No molecule tested an oxidation, fluoride's attack on Si, or any bond of Si or Ge but Si–O, and nothing tested HfO₂, ZrO₂, a low-k film or any III–V compound but AlN. For Si–Si and Si–H bonds, ωB97M-V's barriers are 4 kJ/mol (5%) off on average against five etch rates of silicon, in baths with no oxidant. Water's own path also runs in such a bath, so a barrier above water's doesn't mean that this etchant slows the step. In our own tests, three new searches in place of the one, with an earlier and less thorough way of following them up, moved 102 barriers by 4 kJ/mol (6%) on average, 13 of them by over 10, and by at most 26. Converging and vibrating the structures again in a triple-zeta basis on every atom moved 21 smaller cases' barriers by 1.2 kJ/mol (1.4%) on average, and by at most 4. The forces leave out the grid's response. Adding it, on a finer grid, moved 34 structures' free energies by 0.3 kJ/mol on average (0.4% of a typical barrier), and by at most 3.", "separate_reactants": {"about": "The zero of every level is the cluster alone at 1 mol/L, and the etchant together with its waters at 1 mol/L, each in the continuum.", "cluster": {"centre": "Si2", "centre's_charge": 0.74, "centre's_neighbours": [{"atoms": "Si2–Si10", "group": "SiH(Si)(Si), which leaves", "length_ang": 2.351, "bond_order": 0.94, "charge": -0.02}, {"atoms": "Si2–O1", "group": "OH", "length_ang": 1.675, "bond_order": 0.75, "charge": -0.9, "hydrogen_bonds_accepted": 0, "angle_from_the_leaving_atom": 111}, {"atoms": "Si2–Si3", "group": "SiH(Si)(Si)", "length_ang": 2.344, "bond_order": 0.97, "charge": 0.01, "angle_from_the_leaving_atom": 110}, {"atoms": "Si2–H13", "group": "H", "length_ang": 1.492, "bond_order": 0.9, "charge": -0.15, "angle_from_the_leaving_atom": 109}], "highest_filled_eV": -9.195, "lowest_empty_eV": 0.374}, "etchant_with_its_waters": {"molecules": "H₃PO₄ + 4 H₂O", "highest_filled_eV": -11.133}}, "mechanism": "associative: the centre takes a new group, and the bond breaks afterwards", "lowest_path_found": [{"point": "the reactants' complex", "molecules": "Si₁₀H₁₆O + H₃PO₄ + 4 H₂O", "free_energy_at_25_C_kJ_per_mol": {"ωB97M-V": 10.9, "PBE0-D3(BJ)": 3.0, "r²SCAN-D4": 5.0, "LC-ωPBE-D3(BJ)": 7.1, "ωB97M-V in C-PCM": 18.0}, "energy_without_thermal_terms_by_ωB97M-V_kJ_per_mol": -55.1, "centre": "Si2", "centre's_charge": 0.72, "centre's_neighbours": [{"atoms": "Si2–Si10", "group": "SiH(Si)(Si), which leaves", "length_ang": 2.344, "bond_order": 0.97, "charge": 0.01}, {"atoms": "Si2–O1", "group": "OH", "length_ang": 1.67, "bond_order": 0.75, "charge": -0.88, "hydrogen_bonds_accepted": 1, "angle_from_the_leaving_atom": 108}, {"atoms": "Si2–Si3", "group": "SiH(Si)(Si)", "length_ang": 2.353, "bond_order": 0.94, "charge": -0.02, "angle_from_the_leaving_atom": 110}, {"atoms": "Si2–H22", "group": "H", "length_ang": 1.493, "bond_order": 0.91, "charge": -0.14, "angle_from_the_leaving_atom": 110}]}, {"point": "saddle 1", "what": "Between the two ends of its descents, Si2–O19 forms, H21 moves from O19 to O17 and H42 moves from O15 to O20.", "unstable_mode_per_cm": "342i", "that_mode_mostly_changes": ["O19–H21", "O17–H21"], "free_energy_at_25_C_kJ_per_mol": {"ωB97M-V": 85.6, "PBE0-D3(BJ)": 73.7, "r²SCAN-D4": 68.1, "LC-ωPBE-D3(BJ)": 84.2, "ωB97M-V in C-PCM": 96.2}, "energy_without_thermal_terms_by_ωB97M-V_kJ_per_mol": 25.0, "note": "By ωB97M-V, with the thermal terms, it lies under a neighbouring minimum, and so is no barrier from that side.", "centre": "Si2", "centre's_charge": 0.89, "centre's_neighbours": [{"atoms": "Si2–Si10", "group": "SiH(Si)(Si), which leaves", "length_ang": 2.491, "bond_order": 0.77, "charge": -0.13}, {"atoms": "Si2–O1", "group": "OH", "length_ang": 1.727, "bond_order": 0.64, "charge": -0.83, "hydrogen_bonds_accepted": 1, "angle_from_the_leaving_atom": 90}, {"atoms": "Si2–Si3", "group": "SiH(Si)(Si)", "length_ang": 2.366, "bond_order": 0.91, "charge": -0.03, "angle_from_the_leaving_atom": 98}, {"atoms": "Si2–O19", "group": "OH", "length_ang": 1.915, "bond_order": 0.38, "charge": -0.8, "hydrogen_bonds_accepted": 2, "angle_from_the_leaving_atom": 171}, {"atoms": "Si2–H22", "group": "H", "length_ang": 1.492, "bond_order": 0.87, "charge": -0.18, "angle_from_the_leaving_atom": 92}], "other_changing_bonds": [{"atoms": "O15–H42", "length_ang": 1.431, "bond_order": 0.24}, {"atoms": "O17–H21", "length_ang": 1.117, "bond_order": 0.52}, {"atoms": "O19–H21", "length_ang": 1.329, "bond_order": 0.32}, {"atoms": "O20–H42", "length_ang": 1.058, "bond_order": 0.59}]}, {"point": "intermediate 1", "what": "an adduct", "molecules": "Si₁₀H₁₇O₂⁻ + H₃PO₄ + H₃O⁺ + 2 H₂O", "free_energy_at_25_C_kJ_per_mol": {"ωB97M-V": 89.6, "PBE0-D3(BJ)": 78.6, "r²SCAN-D4": 73.4, "LC-ωPBE-D3(BJ)": 89.8, "ωB97M-V in C-PCM": 100.4}, "energy_without_thermal_terms_by_ωB97M-V_kJ_per_mol": 22.7, "centre": "Si2", "centre's_charge": 0.91, "centre's_neighbours": [{"atoms": "Si2–Si10", "group": "SiH(Si)(Si), which leaves", "length_ang": 2.513, "bond_order": 0.75, "charge": -0.14}, {"atoms": "Si2–O1", "group": "OH", "length_ang": 1.732, "bond_order": 0.63, "charge": -0.83, "hydrogen_bonds_accepted": 1, "angle_from_the_leaving_atom": 89}, {"atoms": "Si2–Si3", "group": "SiH(Si)(Si)", "length_ang": 2.369, "bond_order": 0.9, "charge": -0.04, "angle_from_the_leaving_atom": 97}, {"atoms": "Si2–O19", "group": "OH", "length_ang": 1.87, "bond_order": 0.42, "charge": -0.83, "hydrogen_bonds_accepted": 2, "angle_from_the_leaving_atom": 171}, {"atoms": "Si2–H22", "group": "H", "length_ang": 1.494, "bond_order": 0.87, "charge": -0.18, "angle_from_the_leaving_atom": 91}]}, {"point": "saddle 2", "what": "Between the two ends of its descents, Si2–Si10 breaks.", "unstable_mode_per_cm": "38i", "that_mode_mostly_changes": ["Si2–Si10"], "free_energy_at_25_C_kJ_per_mol": {"ωB97M-V": 93.6, "PBE0-D3(BJ)": 94.3, "r²SCAN-D4": 92.8, "LC-ωPBE-D3(BJ)": 111.8, "ωB97M-V in C-PCM": 106.0}, "energy_without_thermal_terms_by_ωB97M-V_kJ_per_mol": 30.5, "centre": "Si2", "centre's_charge": 1.19, "centre's_neighbours": [{"atoms": "Si2–Si10", "group": "SiH(Si)(Si), which leaves", "length_ang": 3.499, "bond_order": 0.12, "charge": -0.41}, {"atoms": "Si2–O1", "group": "OH", "length_ang": 1.687, "bond_order": 0.67, "charge": -0.86, "hydrogen_bonds_accepted": 1, "angle_from_the_leaving_atom": 71}, {"atoms": "Si2–Si3", "group": "SiH(Si)(Si)", "length_ang": 2.34, "bond_order": 0.94, "charge": -0.04, "angle_from_the_leaving_atom": 81}, {"atoms": "Si2–O19", "group": "OH", "length_ang": 1.685, "bond_order": 0.7, "charge": -0.86, "hydrogen_bonds_accepted": 1, "angle_from_the_leaving_atom": 171}, {"atoms": "Si2–H22", "group": "H", "length_ang": 1.48, "bond_order": 0.88, "charge": -0.17, "angle_from_the_leaving_atom": 77}], "other_imaginary_modes_counted_as_real_per_cm": ["16i"]}, {"point": "intermediate 2", "what": "an intermediate with the bond broken and a new group on the centre", "molecules": "Si₁₀H₁₇O₂⁻ + H₄PO₄⁺ + 3 H₂O", "free_energy_at_25_C_kJ_per_mol": {"ωB97M-V": 77.5, "PBE0-D3(BJ)": 72.6, "r²SCAN-D4": 65.5, "LC-ωPBE-D3(BJ)": 92.6, "ωB97M-V in C-PCM": 82.8}, "energy_without_thermal_terms_by_ωB97M-V_kJ_per_mol": 23.6, "centre": "Si2", "centre's_charge": 1.24, "centre's_neighbours": [{"atoms": "Si2–Si10", "group": "SiH(Si)(Si), which leaves", "length_ang": 4.242, "bond_order": 0, "charge": -0.35}, {"atoms": "Si2–O1", "group": "OH", "length_ang": 1.648, "bond_order": 0.77, "charge": -0.86, "hydrogen_bonds_accepted": 1, "angle_from_the_leaving_atom": 39}, {"atoms": "Si2–Si3", "group": "SiH(Si)(Si)", "length_ang": 2.348, "bond_order": 0.93, "charge": -0.05, "angle_from_the_leaving_atom": 76}, {"atoms": "Si2–O12", "group": "OH", "length_ang": 1.687, "bond_order": 0.67, "charge": -0.85, "hydrogen_bonds_accepted": 2, "angle_from_the_leaving_atom": 108}, {"atoms": "Si2–H22", "group": "H", "length_ang": 1.484, "bond_order": 0.88, "charge": -0.18, "angle_from_the_leaving_atom": 137}]}, {"point": "saddle 3", "what": "Between the two ends of its descents, H21 moves from O1 to Si10 and H40 moves from O15 to O1.", "unstable_mode_per_cm": "787i", "that_mode_mostly_changes": ["O1–H21", "Si10–H21"], "free_energy_at_25_C_kJ_per_mol": {"ωB97M-V": 78.0, "PBE0-D3(BJ)": 68.5, "r²SCAN-D4": 55.9, "LC-ωPBE-D3(BJ)": 87.7, "ωB97M-V in C-PCM": 81.9}, "energy_without_thermal_terms_by_ωB97M-V_kJ_per_mol": 35.8, "centre": "Si2", "centre's_charge": 1.24, "centre's_neighbours": [{"atoms": "Si2–Si10", "group": "SiH(Si)(Si), which leaves", "length_ang": 4.213, "bond_order": 0, "charge": -0.23}, {"atoms": "Si2–O1", "group": "OH", "length_ang": 1.634, "bond_order": 0.81, "charge": -0.89, "hydrogen_bonds_accepted": 1, "angle_from_the_leaving_atom": 37}, {"atoms": "Si2–Si3", "group": "SiH(Si)(Si)", "length_ang": 2.35, "bond_order": 0.93, "charge": -0.06, "angle_from_the_leaving_atom": 78}, {"atoms": "Si2–O12", "group": "OH", "length_ang": 1.691, "bond_order": 0.66, "charge": -0.85, "hydrogen_bonds_accepted": 2, "angle_from_the_leaving_atom": 109}, {"atoms": "Si2–H22", "group": "H", "length_ang": 1.487, "bond_order": 0.87, "charge": -0.18, "angle_from_the_leaving_atom": 137}], "other_changing_bonds": [{"atoms": "O1–H21", "length_ang": 1.197, "bond_order": 0.42}, {"atoms": "O1–H40", "length_ang": 1.356, "bond_order": 0.28}, {"atoms": "Si10–H21", "length_ang": 1.879, "bond_order": 0.48}, {"atoms": "O15–H40", "length_ang": 1.086, "bond_order": 0.55}]}, {"point": "the products' complex", "molecules": "Si₁₀H₁₈O₂ + H₃PO₄ + 3 H₂O", "free_energy_at_25_C_kJ_per_mol": {"ωB97M-V": -51.2, "PBE0-D3(BJ)": -33.5, "r²SCAN-D4": -47.2, "LC-ωPBE-D3(BJ)": -39.1, "ωB97M-V in C-PCM": -52.7}, "energy_without_thermal_terms_by_ωB97M-V_kJ_per_mol": -107.2, "centre": "Si2", "centre's_charge": 1.25, "centre's_neighbours": [{"atoms": "Si2–Si10", "group": "SiH₂(Si)(Si), which leaves", "length_ang": 4.993, "bond_order": 0, "charge": 0.21}, {"atoms": "Si2–O1", "group": "OH", "length_ang": 1.648, "bond_order": 0.77, "charge": -0.88, "hydrogen_bonds_accepted": 1}, {"atoms": "Si2–Si3", "group": "SiH(Si)(Si)", "length_ang": 2.35, "bond_order": 0.92, "charge": -0.05}, {"atoms": "Si2–O19", "group": "OH", "length_ang": 1.678, "bond_order": 0.7, "charge": -0.86, "hydrogen_bonds_accepted": 1}, {"atoms": "Si2–H22", "group": "H", "length_ang": 1.48, "bond_order": 0.88, "charge": -0.18}]}], "barrier": {"at_25_C_kJ_per_mol": {"ωB97M-V": 93.6, "PBE0-D3(BJ)": 94.3, "r²SCAN-D4": 92.8, "LC-ωPBE-D3(BJ)": 111.8, "ωB97M-V in C-PCM": 106.0}, "range_over_the_methods_kJ_per_mol": 19.0, "that_range_as_percent_of_ωB97M-V's_barrier": 20, "by_ωB97M-V_it_runs": "from the separate reactants to saddle 2", "its_parts_by_ωB97M-V_kJ_per_mol": {"energy_in_a_vacuum": 43.7, "the_continuum": -13.3, "zero_point_energy": 3.7, "thermal_enthalpy": -2.7, "minus_T_times_entropy": 62.1}, "the_same_rise_by_the_structures'_B3LYP-D4_kJ_per_mol": 109.9}, "rates": [{"celsius": 25, "barrier_by_ωB97M-V_kJ_per_mol": 93.6, "log10_of_the_rate_per_second_with_1_mol_per_L_of_etchant": {"ωB97M-V": -3.6, "PBE0-D3(BJ)": -3.7, "r²SCAN-D4": -3.5, "LC-ωPBE-D3(BJ)": -6.8, "ωB97M-V in C-PCM": -5.8}, "log10_of_the_dilute_rate_constant_from_the_separate_reactants_by_ωB97M-V_L_per_mol_s": -3.6}, {"celsius": 80, "barrier_by_ωB97M-V_kJ_per_mol": 105.8, "log10_of_the_rate_per_second_with_1_mol_per_L_of_etchant": {"ωB97M-V": -2.8, "PBE0-D3(BJ)": -2.9, "r²SCAN-D4": -2.7, "LC-ωPBE-D3(BJ)": -5.5, "ωB97M-V in C-PCM": -4.6}}, {"celsius": 160, "barrier_by_ωB97M-V_kJ_per_mol": 124.0, "log10_of_the_rate_per_second_with_1_mol_per_L_of_etchant": {"ωB97M-V": -2.0, "PBE0-D3(BJ)": -2.1, "r²SCAN-D4": -1.9, "LC-ωPBE-D3(BJ)": -4.2, "ωB97M-V in C-PCM": -3.5}}], "another_path": {"mechanism": "direct: no adduct of the new group was found to lie on the path", "points": ["the reactants' complex", {"point": "saddle 4", "what": "Between the two ends of its descents, Si2–O19 forms, Si2–Si10 breaks, H21 moves from O19 to O17 and H42 moves from O15 to O20.", "unstable_mode_per_cm": "36i", "that_mode_mostly_changes": ["Si2–Si10"], "free_energy_at_25_C_kJ_per_mol": {"ωB97M-V": 98.4, "PBE0-D3(BJ)": 98.3, "r²SCAN-D4": 96.3, "LC-ωPBE-D3(BJ)": 115.6, "ωB97M-V in C-PCM": 112.0}, "energy_without_thermal_terms_by_ωB97M-V_kJ_per_mol": 33.1, "centre": "Si2", "centre's_charge": 1.18, "centre's_neighbours": [{"atoms": "Si2–Si10", "group": "SiH(Si)(Si), which leaves", "length_ang": 3.547, "bond_order": 0.1, "charge": -0.41}, {"atoms": "Si2–O1", "group": "OH", "length_ang": 1.69, "bond_order": 0.66, "charge": -0.85, "hydrogen_bonds_accepted": 2, "angle_from_the_leaving_atom": 68}, {"atoms": "Si2–Si3", "group": "SiH(Si)(Si)", "length_ang": 2.341, "bond_order": 0.94, "charge": -0.03, "angle_from_the_leaving_atom": 83}, {"atoms": "Si2–O19", "group": "OH", "length_ang": 1.688, "bond_order": 0.71, "charge": -0.85, "hydrogen_bonds_accepted": 1, "angle_from_the_leaving_atom": 169}, {"atoms": "Si2–H22", "group": "H", "length_ang": 1.479, "bond_order": 0.89, "charge": -0.16, "angle_from_the_leaving_atom": 76}], "other_changing_bonds": [{"atoms": "O15–H42", "length_ang": 1.471, "bond_order": 0.21}, {"atoms": "O20–H42", "length_ang": 1.045, "bond_order": 0.61}]}, "intermediate 2", "saddle 3", "the products' complex"], "barrier_at_25_C_kJ_per_mol": {"ωB97M-V": 98.4, "PBE0-D3(BJ)": 98.3, "r²SCAN-D4": 96.3, "LC-ωPBE-D3(BJ)": 115.6, "ωB97M-V in C-PCM": 112.0}}, "net_reaction": {"about": "That bond's reaction with the neutral reagent, between separate molecules in the continuum with no explicit water, each at 1 mol/L but for water, which is pure. Against eight measured equilibria, ωB97M-V's net reactions are 28 kJ/mol (109%) too favourable for the four in which HF replaces a borate's OH, and 6 (47%) off on average for the rest.", "smiles": "O + O[SiH]1[SiH]2[SiH2][SiH]3[SiH2][SiH]([SiH2]2)[SiH2][SiH]1[SiH2]3 >> O[SiH](O)[SiH]1[SiH2][SiH]2[SiH2][SiH2][SiH2][SiH]([SiH2]2)[SiH2]1", "free_energy_at_25_C_kJ_per_mol": {"ωB97M-V": -61.0, "PBE0-D3(BJ)": -39.6, "r²SCAN-D4": -53.5, "LC-ωPBE-D3(BJ)": -46.1, "CCSD(T)": -51.1, "ωB97M-V in C-PCM": -61.1}, "energy_without_thermal_terms_by_ωB97M-V_kJ_per_mol": -86.3}, "other_saddles_or_held_points": {"about": "These are the structures' own B3LYP-D4 energies, with no thermal terms, above the reactants' complex. None is on the paths above.", "list": [{"between": ["the reactants' complex", "an adduct"], "is_a_saddle": true, "energy_kJ_per_mol": 67.4, "changing_bonds_ang": ["Si–O 2.23"]}, {"between": ["an adduct", "a side reaction's product"], "is_a_saddle": true, "energy_kJ_per_mol": 86.0, "changing_bonds_ang": ["O–Si 1.88", "O–H 1.07", "O–H 1.41"]}, {"between": ["intermediate 2", "an intermediate with the bond broken and a new group on the centre"], "is_a_saddle": true, "energy_kJ_per_mol": 97.7, "changing_bonds_ang": ["O–H 1.25", "O–H 1.05", "O–H 1.47", "O–H 1.16"]}, {"between": ["the reactants' complex", "an intermediate with the bond broken and a new group on the centre"], "is_a_saddle": true, "energy_kJ_per_mol": 110.0, "changing_bonds_ang": ["Si–Si 3.63"]}]}, "starts_in_the_search": 9274, "series": ["A bond on an edge of a ten-atom cage cut from silicon and capped with H, as on a (100) face, in which what changes is the centre's groups", "SiH(OH)–Si on an edge of a ten-atom cage cut from silicon and capped with H, as on a (100) face with each etchant"], "structures_ang": {"the separate cluster": ["O -1.976 -3.058 0.695", "Si -0.884 -2.355 -0.363", "Si 1.015 -1.841 0.912", "Si 2.613 -0.806 -0.463", "Si 1.733 1.164 -1.385", "Si 1.101 2.618 0.346", "Si -0.516 1.591 1.704", "Si 0.389 -0.368 2.629", "Si -2.395 1.059 0.401", "Si -1.772 -0.402 -1.326", "Si -0.151 0.630 -2.676", "H -2.850 -3.300 0.350", "H -0.534 -3.320 -1.445", "H 1.585 -3.091 1.494", "H 3.022 -1.736 -1.552", "H 3.824 -0.490 0.345", "H 2.763 1.818 -2.243", "H 0.550 3.876 -0.231", "H 2.293 2.974 1.164", "H -0.912 2.523 2.800", "H 1.577 -0.027 3.460", "H -0.615 -1.022 3.514", "H -2.979 2.306 -0.166", "H -3.434 0.418 1.254", "H -2.968 -0.747 -2.151", "H -0.719 1.867 -3.280", "H 0.240 -0.282 -3.787"], "the reactants' complex": ["O -1.011 1.745 -0.631", "Si -0.514 1.245 0.884", "Si 1.129 -0.437 0.801", "Si 0.334 -2.439 -0.131", "Si -1.578 -3.149 1.031", "Si -0.978 -3.600 3.256", "Si -0.108 -1.658 4.247", "Si 1.747 -0.901 3.022", "Si -1.788 -0.019 4.238", "Si -2.408 0.470 2.027", "Si -3.214 -1.467 0.975", "O 2.772 3.318 -0.321", "O 0.878 1.936 -4.730", "P 1.417 1.523 -3.317", "O 0.966 0.039 -3.039", "O 2.952 1.456 -3.541", "O 0.983 2.454 -2.226", "O -1.637 -0.001 -2.600", "O 4.416 1.504 -1.459", "O -1.675 1.538 -4.892", "H -0.285 2.065 -1.237", "H 0.074 2.407 1.615", "H 2.328 0.037 0.053", "H 1.392 -3.482 -0.007", "H 0.019 -2.287 -1.574", "H -2.117 -4.388 0.398", "H -2.167 -4.064 4.024", "H 0.038 -4.688 3.286", "H 0.301 -1.947 5.652", "H 2.812 -1.942 3.043", "H 2.299 0.324 3.666", "H -2.973 -0.512 4.993", "H -1.302 1.220 4.907", "H -3.460 1.529 2.018", "H -4.448 -1.940 1.662", "H -3.570 -1.162 -0.440", "H 2.431 3.122 0.564", "H 3.905 2.151 -0.902", "H -0.133 1.833 -4.835", "H -0.018 -0.080 -2.856", "H 2.057 3.048 -0.945", "H -1.617 0.573 -1.795", "H -2.123 -0.804 -2.359", "H 4.354 0.659 -0.985", "H 3.550 1.445 -2.696", "H -1.827 0.984 -4.090", "H -2.203 2.340 -4.755"], "saddle 1": ["O -2.036 -0.521 0.069", "Si -1.354 0.340 1.401", "Si 0.991 0.391 1.719", "Si 2.114 0.142 -0.327", "Si 1.763 2.007 -1.706", "Si 2.658 3.890 -0.626", "Si 1.562 4.234 1.421", "Si 1.818 2.329 2.758", "Si -0.745 4.455 1.085", "Si -1.558 2.472 0.130", "Si -0.540 2.345 -1.987", "O -3.500 -3.114 1.767", "O -1.126 -2.647 -1.050", "P -0.652 -3.802 -0.078", "O 0.300 -4.712 -0.784", "O -1.931 -4.621 0.333", "O -0.054 -3.137 1.182", "O 0.246 -2.035 -3.383", "O -1.421 -1.393 2.215", "O 1.678 -4.003 -2.732", "H -0.661 -2.346 1.685", "H -2.205 0.851 2.515", "H 1.449 -0.740 2.584", "H 1.656 -1.097 -1.015", "H 3.576 -0.014 -0.077", "H 2.454 1.812 -3.016", "H 2.499 5.094 -1.491", "H 4.119 3.706 -0.390", "H 2.138 5.427 2.111", "H 3.260 2.107 3.068", "H 1.122 2.545 4.060", "H -1.033 5.646 0.233", "H -1.385 4.711 2.409", "H -3.006 2.756 -0.170", "H -0.755 3.548 -2.845", "H -1.094 1.181 -2.745", "H -2.602 -4.081 0.880", "H -0.322 -2.105 -2.583", "H -1.497 -1.814 -0.589", "H -2.291 0.022 -0.691", "H -2.856 -2.389 1.973", "H 1.114 -4.339 -1.902", "H 0.710 -1.186 -3.298", "H 1.155 -3.171 -3.094", "H -1.227 -1.345 3.164", "H -4.192 -2.697 1.231", "H 1.662 -4.696 -3.416"], "intermediate 1": ["O -2.054 -0.469 0.280", "Si -1.196 0.233 1.611", "Si 1.173 0.217 1.665", "Si 2.059 0.080 -0.505", "Si 1.637 2.048 -1.710", "Si 2.724 3.817 -0.612", "Si 1.869 4.051 1.562", "Si 2.190 2.048 2.731", "Si -0.450 4.366 1.500", "Si -1.441 2.481 0.516", "Si -0.667 2.484 -1.707", "O -3.354 -3.191 1.899", "O -1.317 -2.478 -1.117", "P -0.778 -3.739 -0.339", "O 0.065 -4.591 -1.227", "O -2.019 -4.560 0.158", "O 0.007 -3.222 0.904", "O -0.221 -1.687 -3.549", "O -1.246 -1.518 2.266", "O 1.167 -3.765 -3.310", "H -0.494 -2.523 1.515", "H -1.904 0.719 2.833", "H 1.690 -0.985 2.392", "H 1.485 -1.092 -1.222", "H 3.533 -0.139 -0.428", "H 2.174 1.923 -3.098", "H 2.524 5.085 -1.370", "H 4.193 3.566 -0.553", "H 2.563 5.173 2.261", "H 3.647 1.754 2.864", "H 1.652 2.196 4.115", "H -0.780 5.624 0.767", "H -0.928 4.554 2.902", "H -2.898 2.845 0.392", "H -0.920 3.752 -2.454", "H -1.344 1.400 -2.483", "H -2.606 -4.062 0.836", "H -0.679 -1.806 -2.686", "H -1.626 -1.690 -0.537", "H -2.356 0.155 -0.396", "H -2.677 -2.488 2.091", "H 0.645 -2.875 -3.506", "H 0.294 -0.869 -3.460", "H 0.996 -4.388 -4.040", "H -0.953 -1.559 3.190", "H -4.104 -2.725 1.498", "H 0.725 -4.150 -2.438"], "saddle 2": ["O -2.102 -0.506 0.567", "Si -0.895 -0.369 1.737", "Si 1.209 0.265 0.933", "Si 1.182 0.621 -1.391", "Si 0.972 2.856 -2.075", "Si 2.452 4.177 -0.823", "Si 1.796 4.128 1.429", "Si 2.201 1.962 2.221", "Si -0.502 4.541 1.654", "Si -1.702 2.830 0.572", "Si -1.237 3.516 -1.632", "O 2.440 -3.138 -1.295", "O -1.973 -2.389 -1.222", "P -1.283 -3.737 -0.828", "O -0.901 -4.509 -2.041", "O -2.274 -4.582 0.042", "O -0.018 -3.403 0.051", "O -2.913 -3.550 2.383", "O -0.682 -1.996 2.121", "O 1.197 -3.959 -3.308", "H -0.198 -2.883 0.909", "H -1.411 0.318 2.942", "H 2.067 -0.946 1.142", "H 0.081 -0.196 -1.975", "H 2.455 0.039 -1.920", "H 1.350 2.930 -3.520", "H 2.418 5.578 -1.333", "H 3.858 3.699 -0.968", "H 2.647 5.075 2.214", "H 3.668 1.689 2.248", "H 1.715 1.821 3.625", "H -0.749 5.953 1.213", "H -0.759 4.559 3.130", "H -3.092 3.433 0.721", "H -1.360 4.964 -2.006", "H -2.086 2.794 -2.633", "H -2.558 -4.191 0.928", "H -2.974 -4.208 3.095", "H -2.053 -1.657 -0.524", "H -2.315 0.378 0.200", "H 2.788 -2.234 -1.355", "H 0.290 -4.188 -2.846", "H -3.759 -3.072 2.398", "H 1.791 -3.565 -2.532", "H -1.488 -2.505 2.388", "H 1.675 -3.093 -0.680", "H 1.035 -3.251 -3.957"], "intermediate 2": ["O 1.123 -1.564 0.218", "Si 1.578 -1.117 1.738", "Si 2.031 1.179 1.921", "Si 3.438 1.908 0.172", "Si 2.484 3.313 -1.456", "Si 0.965 4.792 -0.456", "Si -0.799 3.542 0.454", "Si 0.086 2.443 2.325", "Si -1.683 2.021 -1.104", "Si -0.028 0.520 -1.831", "Si 1.334 2.008 -3.033", "O 0.284 -1.574 2.720", "O -2.233 -4.421 0.573", "P -1.741 -3.490 -0.559", "O -0.193 -3.535 -0.640", "O -2.327 -4.069 -1.863", "O -2.247 -2.048 -0.389", "O -1.827 -2.586 -3.875", "O -2.237 -0.948 1.834", "O -0.982 -4.096 2.741", "H 0.786 -0.819 -0.438", "H 2.741 -1.955 2.125", "H 2.842 1.265 3.176", "H 4.576 2.625 0.819", "H 4.017 0.701 -0.485", "H 3.609 4.093 -2.058", "H 1.619 5.612 0.606", "H 0.453 5.740 -1.488", "H -1.848 4.478 0.966", "H -0.933 1.549 2.947", "H 0.444 3.463 3.354", "H -2.372 2.849 -2.146", "H -2.791 1.318 -0.383", "H -0.788 -0.136 -2.977", "H 2.379 1.285 -3.825", "H 0.693 2.950 -4.007", "H -1.339 -1.084 2.220", "H 0.347 -1.382 3.671", "H -1.720 -4.314 1.478", "H 0.349 -2.749 -0.246", "H -2.130 -3.500 -2.706", "H -1.123 -2.952 -4.436", "H -1.469 -1.739 -3.543", "H -2.346 0.013 1.746", "H -2.225 -1.571 0.561", "H -0.304 -4.779 2.869", "H -0.493 -3.242 2.711"], "saddle 3": ["O 1.039 -1.508 0.154", "Si 1.555 -1.131 1.658", "Si 2.039 1.152 1.930", "Si 3.475 1.956 0.241", "Si 2.499 3.288 -1.433", "Si 0.959 4.774 -0.475", "Si -0.787 3.538 0.488", "Si 0.117 2.442 2.353", "Si -1.718 2.034 -1.057", "Si -0.094 0.529 -1.846", "Si 1.382 1.947 -3.001", "O 0.299 -1.588 2.694", "O -2.224 -4.413 0.572", "P -1.749 -3.469 -0.559", "O -0.213 -3.450 -0.632", "O -2.338 -4.067 -1.857", "O -2.324 -2.044 -0.390", "O -1.820 -2.666 -3.930", "O -2.237 -0.939 1.854", "O -0.959 -4.098 2.741", "H 0.640 -0.656 -0.586", "H 2.732 -1.971 2.005", "H 2.834 1.183 3.197", "H 4.534 2.758 0.920", "H 4.160 0.787 -0.384", "H 3.609 4.066 -2.063", "H 1.612 5.629 0.559", "H 0.429 5.684 -1.531", "H -1.827 4.481 1.004", "H -0.906 1.568 2.995", "H 0.496 3.474 3.362", "H -2.392 2.862 -2.106", "H -2.822 1.323 -0.340", "H -0.837 -0.162 -2.977", "H 2.424 1.165 -3.735", "H 0.771 2.858 -4.019", "H -1.335 -1.092 2.223", "H 0.399 -1.389 3.640", "H -1.706 -4.311 1.471", "H 0.343 -2.599 -0.249", "H -2.131 -3.529 -2.713", "H -1.101 -3.048 -4.458", "H -1.476 -1.804 -3.625", "H -2.332 0.024 1.781", "H -2.267 -1.570 0.546", "H -0.280 -4.779 2.866", "H -0.470 -3.242 2.707"], "the products' complex": ["O -0.823 -0.319 1.188", "Si 0.236 -0.578 2.424", "Si 2.406 0.088 1.818", "Si 2.633 -0.089 -0.514", "Si 1.462 1.541 -1.739", "Si 2.159 3.648 -0.969", "Si 1.643 3.850 1.312", "Si 2.894 2.276 2.518", "Si -0.650 3.473 1.720", "Si -1.847 3.082 -0.258", "Si -0.895 1.528 -1.745", "O 0.149 -1.847 -3.250", "O -0.579 -2.241 -0.637", "P -1.440 -3.409 -0.269", "O -1.308 -4.655 -1.187", "O -2.971 -3.055 -0.283", "O -1.088 -3.972 1.158", "O -3.514 -0.839 0.963", "O 0.198 -2.235 2.688", "O -1.111 -4.199 -3.681", "H -0.598 -3.332 1.755", "H -0.321 0.115 3.608", "H 3.374 -0.846 2.467", "H 2.273 -1.459 -0.963", "H 4.073 0.120 -0.843", "H 1.904 1.387 -3.157", "H 1.470 4.722 -1.739", "H 3.627 3.816 -1.163", "H 1.997 5.220 1.785", "H 4.350 2.524 2.317", "H 2.607 2.408 3.974", "H -1.220 4.671 2.399", "H -0.799 2.329 2.655", "H -1.913 4.389 -0.973", "H -1.288 1.963 -3.117", "H -1.473 0.183 -1.532", "H -3.220 -2.200 0.215", "H -2.604 -0.529 1.184", "H -0.701 -0.917 0.400", "H -3.245 2.677 0.059", "H 1.115 -1.897 -3.309", "H -1.281 -4.482 -2.208", "H -3.949 -0.989 1.817", "H -0.639 -3.323 -3.668", "H 0.920 -2.661 3.178", "H -0.051 -1.905 -2.286", "H -1.963 -4.032 -4.114"], "saddle 4": ["O -2.021 -0.597 0.600", "Si -0.821 -0.455 1.781", "Si 1.288 0.156 0.969", "Si 1.325 0.640 -1.333", "Si 1.122 2.905 -1.916", "Si 2.474 4.207 -0.511", "Si 1.700 3.979 1.692", "Si 2.243 1.799 2.352", "Si -0.626 4.279 1.815", "Si -1.774 2.708 0.489", "Si -1.117 3.540 -1.611", "O 2.500 -3.411 -0.903", "O -1.559 -2.319 -1.375", "P -1.249 -3.767 -0.854", "O -0.819 -4.647 -1.975", "O -2.517 -4.323 -0.142", "O -0.086 -3.661 0.211", "O -3.923 -2.585 1.090", "O -0.624 -2.072 2.223", "O 1.474 -4.392 -2.968", "H -0.278 -3.108 1.035", "H -1.337 0.269 2.962", "H 2.117 -1.077 1.149", "H 0.253 -0.151 -1.998", "H 2.623 0.102 -1.840", "H 1.599 3.044 -3.327", "H 2.396 5.634 -0.939", "H 3.908 3.804 -0.603", "H 2.444 4.925 2.580", "H 3.722 1.608 2.318", "H 1.805 1.538 3.754", "H -0.875 5.728 1.518", "H -0.965 4.133 3.267", "H -3.151 3.350 0.588", "H -1.203 5.012 -1.883", "H -1.886 2.903 -2.728", "H -3.114 -3.641 0.357", "H -3.411 -1.759 0.940", "H -1.755 -1.622 -0.679", "H -2.232 0.316 0.277", "H 2.823 -2.499 -0.980", "H 0.496 -4.509 -2.618", "H -4.787 -2.437 0.673", "H 1.986 -3.938 -2.168", "H -1.303 -2.481 2.786", "H 1.680 -3.360 -0.365", "H 1.454 -3.766 -3.715"]}, "run_times": ["search by a learned potential (OrbMol-v2) plus a model of solvation (47 atoms): 1,461 s on 32 vCPUs (AMD EPYC).", "convergence of saddles, with the descents to their ends, by B3LYP-D4 in C-PCM water, in PySCF, 13 runs (47 atoms): 1,571 to 12,041 s each on 32 vCPUs (AMD EPYC, Intel Xeon).", "relaxation of the lowest candidates by B3LYP-D4 in C-PCM water, in PySCF, 5 runs (47 atoms): 346 to 2,777 s each on 32 vCPUs (AMD EPYC, Intel Xeon).", "vibrations by B3LYP-D4 in C-PCM water, in PySCF, 34 runs (27 to 47 atoms): 805 to 3,888 s each on 32 vCPUs (AMD EPYC, Intel Xeon).", "def2-TZVPD single points in PySCF, in four functionals in SMD water, and in ωB97M-V also in C-PCM and a vacuum, 12 runs (47 atoms): 1,600 to 3,062 s each on 16 vCPUs (AMD EPYC, Intel Xeon).", "search by a learned potential (OrbMol-v2) plus a model of solvation, 3 runs (20 to 30 atoms): 56 to 636 s each on 16 vCPUs (AMD EPYC, Intel Xeon).", "relaxation of the lowest candidates by B3LYP-D4 in C-PCM water, in PySCF, 2 runs (27 to 30 atoms): 231 to 725 s each on 16 vCPUs (AMD EPYC).", "relaxation of the lowest candidates by B3LYP-D4 in C-PCM water, in PySCF (20 atoms): 182 s on 8 vCPUs (AMD EPYC).", "vibrations by B3LYP-D4 in C-PCM water, in PySCF (20 atoms): 343 s on 16 vCPUs (AMD EPYC).", "search by a learned potential (OrbMol-v2) plus a model of solvation (3 atoms): 10 s on 4 vCPUs (AMD EPYC).", "relaxation of the lowest candidates by B3LYP-D4 in C-PCM water, in PySCF (3 atoms): 17 s on 4 vCPUs (AMD EPYC).", "vibrations by B3LYP-D4 in C-PCM water, in PySCF (3 atoms): 7 s on 4 vCPUs (AMD EPYC).", "def2-TZVPD single points in PySCF, in four functionals in SMD water, and in ωB97M-V also in C-PCM and a vacuum, 2 runs (27 to 30 atoms): 688 to 955 s each on 8 vCPUs (AMD EPYC, Intel Xeon).", "def2-TZVPD single points in PySCF, in four functionals in SMD water, and in ωB97M-V also in C-PCM and a vacuum, 2 runs (3 to 20 atoms): 18 to 464 s each on 4 vCPUs (AMD EPYC, Intel Xeon)."]}